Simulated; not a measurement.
{"formula": "C13H10O3S4", "space_group": "P-1", "property": "spin–orbit splittings at the band edges", "method": {"name": "r²SCAN with spin–orbit coupling", "program": "dft", "known_error": "In our tests on 11 semiconductors with no atom heavier than tellurium, r²SCAN's split-off energies were typically 5% under the measured ones (in Carrier and Wei, arXiv:cond-mat/0403409), while its gaps are usually too narrow, and its spin splittings have had only one test against measurement (Sakano et al., arXiv:1205.3005)."}, "notes": ["The bands, and so the gap, were made self-consistent with spin–orbit coupling, with no atom moved.", "The crystal has an inversion, which with time reversal keeps every level twofold, so no band's spins are split.", "Coordinates of k are in the reciprocal axes of the conventional cell."], "caution": "The crystal's structure or ground state is in some doubt; see the notes after the results.", "values": {"r²SCAN_gap_without_the_coupling_eV": 0.72, "r²SCAN_gap_with_the_coupling_eV": 0.72, "valence_top_at": "zone-boundary point k = (0, 0.5, 0)", "conduction_bottom_at": "near k = (0.21, −0.33, 0.21)", "valence_spin_splitting_meV": 0, "valence_spin_splitting_coefficient_α_eV_Å": 0, "conduction_spin_splitting_meV": 0, "conduction_spin_splitting_coefficient_α_eV_Å": 0}, "structure": {"cell": {"a": 6.817, "b": 9.979, "c": 11.282, "alpha": 94.26, "beta": 107.72, "gamma": 104.04}, "sites": [["C", "2i", 0.0096, 0.1735, 0.2588], ["C", "2i", 0.0473, 0.3388, 0.8841], ["C", "2i", 0.0566, 0.8265, 0.8717], ["C", "2i", 0.0694, 0.9806, 0.7595], ["C", "2i", 0.1053, 0.2762, 0.3668], ["C", "2i", 0.1177, 0.7555, 0.0733], ["C", "2i", 0.1475, 0.9809, 0.9021], ["C", "2i", 0.1542, 0.2437, 0.4856], ["C", "2i", 0.2708, 0.5114, 0.5202], ["C", "2i", 0.3387, 0.7343, 0.1198], ["C", "2i", 0.3413, 0.648, 0.5733], ["C", "2i", 0.4124, 0.9156, 0.6096], ["C", "2i", 0.4739, 0.8816, 0.7249], ["H", "2i", -0.0033, 0.6861, 0.218], ["H", "2i", 0.0554, 0.4485, 0.9083], ["H", "2i", 0.1194, 0.1375, 0.5053], ["H", "2i", 0.1243, 0.8649, 0.0966], ["H", "2i", 0.2044, 0.3222, 0.9266], ["H", "2i", 0.3317, 0.6247, 0.0958], ["H", "2i", 0.4039, 0.7621, 0.2224], ["H", "2i", 0.4483, 0.7991, 0.0798], ["H", "2i", 0.4132, 1.0203, 0.5903], ["H", "2i", 0.4631, 0.0466, 0.1871], ["O", "2i", 0.038, 0.7223, 0.9332], ["O", "2i", 0.0719, 0.068, 0.6902], ["O", "2i", 0.2451, 0.0677, 0.9967], ["S", "2i", 0.1682, 0.4563, 0.3563], ["S", "2i", 0.2725, 0.3756, 0.6099], ["S", "2i", 0.3221, 0.782, 0.4816], ["S", "2i", 0.4557, 0.7068, 0.7366]], "relaxed_in": "r²SCAN+rVV10", "starting_structure": "a measured one from the Crystallography Open Database"}, "ground_state": {"method": "r²SCAN+rVV10", "program": "dft", "energy_above_hull_meV_per_atom": 300, "magnetic_order": "none"}, "notes_on_the_results": {"notes": ["Without the coupling, neither edge is a threefold level that lies clear of the other bands, so no split-off energy is given.", "The remaining notes are on the crystal's structure and ground state.", "Its volume ends 6% smaller than in the measured structure from which it began. The calculation leaves out thermal and zero-point expansion.", "In our tests on crystals of molecules, so narrow a gap in r²SCAN+rVV10 was typically 25 to 40% narrower than HSE06's, which may itself be too narrow."]}, "run_times": {"this_property": ["r²SCAN single point, 2 runs (60 atoms): 10 s (18 k-points) and 28 s (72 k-points) on 16 vCPUs (AMD EPYC).", "r²SCAN single point with band energies, 3 runs (60 atoms, 40 k-points): from 27 s (bands at 44 k-points) to 53 s (bands at 116 k-points) on 16 vCPUs, summing to 1.9 min.", "r²SCAN+SOC single point with band energies (60 atoms, 24 k-points, with a search for the band edges over many further k-points): 70 s on 16 vCPUs (Intel Xeon).", "Together these used 59 vCPU-minutes."]}}